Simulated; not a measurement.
{"formula": "HfTiO4", "space_group": "P-1", "property": "point defect", "of": {"defect": "Hf vacancy"}, "method": {"name": "HSE06 supercell at one k-point, with the atoms relaxed from where r²SCAN left them after a search in PBEsol, and corrected for its size, with r²SCAN's changes of energy in a larger supercell of 192 atoms", "program": "VASP 6.6.1, with our DFT code for the band gap and the permittivities, and pydefect 0.10.1 for the correction", "known_error": "This sort of defect wasn't checked systematically, but donors' levels deeper than 0.1 eV were 0.3 eV from measured ones on average, and anion vacancies' 0.5 eV; those tests had no larger supercell and no relaxation in the hybrid."}, "notes": ["Charges from +4 to −4 were calculated, in a supercell of 96 atoms whose images lie 10.7 Å apart. There, at one mean-value k-point, away from Γ, VASP relaxed 93 defect structures with PBEsol, and then, with r²SCAN, the best at each charge that the defect held. A relaxation stops, often at its first step in the second functional, once it is predicted to gain under 4 meV more in the first or 8 meV in the second, and that gain is counted. One that runs out of steps may have up to 50 meV left. The size correction (after Kumagai and Oba) uses a static permittivity of 18 to 30 by axis.", "At a charge of −2 or above, the vacancy's holes can bond the anions around it in many ways. So further starting structures brought those anions together, or moved one towards the empty site. The most promising new structures, if any, were also relaxed in r²SCAN, and count where it finds them clearly lower. A still lower one isn't ruled out.", "Each charge's spin was chosen at a k-point that splits degenerate levels, and in PBEsol unless another came close there, so a higher one may be the true one. Only the nearest neighbours are listed, so longer bonds may be left out.", "In such a compound of Ti, HSE06's gap may be too wide as well as too narrow, and the levels' depths err with it.", "The remaining notes are on the crystal's structure and ground state.", "In a wide-gap oxide of Ti, V, Nb, Ta, Mo or W, the gap in r²SCAN is typically 0 to 15% below the measured edge of absorption, by our tests."], "caution": "Some of these results are doubtful; see the notes after them.", "values": {"host_band_gap_eV": 4.95, "stable_charges": null, "transition_levels": [{"charges": "+3/+2", "above_valence_band_eV": null, "below_conduction_band_eV": null}, {"charges": "+2/0", "above_valence_band_eV": null, "below_conduction_band_eV": null}, {"charges": "0/-4", "above_valence_band_eV": null, "below_conduction_band_eV": null}]}, "structure": {"cell": {"a": 4.88, "b": 5.021, "c": 5.354, "alpha": 94.65, "beta": 92.22, "gamma": 94.22}, "sites": [["Hf", "2i", 0.0248, 0.2801, 0.2184], ["Ti", "2i", 0.473, 0.2427, 0.6911], ["O", "2i", 0.218, 0.0831, 0.8826], ["O", "2i", 0.2474, 0.5915, 0.0779], ["O", "2i", 0.2557, 0.524, 0.5628], ["O", "2i", 0.291, 0.0434, 0.3849]], "relaxed_in": "r²SCAN", "starting_structure": "an ordered model of a disordered alloy, made by putting other elements into a structure from the Materials Project or the Crystallography Open Database and relaxing it with the learned potential PET-OMat"}, "ground_state": {"method": "r²SCAN", "program": "our DFT code", "energy_above_hull_meV_per_atom": 16, "magnetic_order": "none"}, "notes_on_the_results": {"notes": ["VASP then relaxed the perfect cell and ten of the defect's structures in HSE06, on the same lattice. The perfect cell's atoms moved by up to 0.02 Å, which gained 0.07 eV, and the defect's structures were given the same moves beforehand. The valence-band top is the perfect cell's highest level, moved by r²SCAN's step from its k-point to the true top. The gap of 4.95 eV is HSE06's by our DFT code on r²SCAN's structure, plus the 0.04 eV by which relaxing widened it at the cell's k-point. These values leave out spin–orbit coupling, which hardly changes the ground state's gap.", "The study in r²SCAN has these doubts. A separate search, for the crystal's neutral vacancies, which our DFT code relaxed from a learned potential's guesses, found this defect lower without the larger supercell, with a formation energy at the valence-band top of 6.07 eV at a charge of 0. So which charges are stable isn't settled, nor is any level or energy that this undercuts. With the Fermi level at the valence-band top, Ti on Hf's site and a distant vacancy of Ti together cost 2.4 eV less, so there this vacancy may turn into such a pair. The hybrid started only from its structures, so a level beside a charge of +2, +1, 0 and −4 isn't settled here either.", "With r²SCAN, VASP also relaxed the states that are stable or nearly so in a larger supercell, of 192 atoms whose images lie 13.5 Å apart, and corrected them likewise. That changed their energies by +0.44 eV at +4, +0.19 eV at +3, +0.14 eV at +2, +0.06 eV at +1, −0.02 eV at 0, +0.02 eV at −1, +0.01 eV at −2, +0.02 eV at −3 and +0.08 eV at −4. HSE06 wasn't run in that cell, and its energies at those charges are given the same changes.", "As the Fermi level rises through the gap, the defect's charge seems to go from +3 to +2, then 0, then −4. (+3/+2) isn't settled, and came out 0.75 eV above the valence-band top and 4.20 eV below the conduction-band bottom. (+2/0) isn't settled, and came out 1.08 eV above the valence-band top and 3.88 eV below the conduction-band bottom. It takes more than one electron at once, but there the charge +1 lies 0.02 eV higher, so near that a negative U isn't shown. (0/−4) isn't settled, and came out 1.91 eV above the valence-band top and 3.05 eV below the conduction-band bottom. It takes more than one electron at once (negative U), and there the charge −1 lies 0.07 eV higher, −2 lies 0.46 eV higher and −3 lies 0.36 eV higher.", "Counting from the valence-band top, the study from r²SCAN's energies, in HSE06's gap of 4.91 eV on r²SCAN's structure, has (+3/+2) at 0.75 eV; (+2/+1) at 0.78 eV; (+1/0) at 1.06 eV; (0/−4) at 1.75 eV. Not all of that study's levels are settled.", "At a charge of −4, its 7 nearest O (at first 2.04 to 2.33 Å away) move by 0.1 to 0.3 Å outwards. At a charge of 0, with two unpaired electrons and 97% of the atoms' spin on two O, one O atom nearby moves 1.3 Å towards the site, and then has 1 O at 1.20 Å. At a charge of +2, one O atom nearby moves 1.8 Å, into the empty site, and then has 2 O at 1.38 to 1.43 Å, while one other O atom moves 1.2 Å, and 4 atoms have between them formed 3 O–O bonds of 1.38 to 1.43 Å. At a charge of +3, with one unpaired electron and 67% of the atoms' spin on one O, one O atom nearby moves 1.8 Å, into the empty site, and then has 2 O at 1.38 to 1.43 Å, while one other O atom moves 1.2 Å towards the site, and 4 atoms have between them formed 3 O–O bonds of 1.38 to 1.43 Å.", "At a charge of +4 it can rearrange, but the best such structure that was found misses being stable by 0.12 eV where it comes nearest: one O atom nearby moves 1.4 Å towards the site, and then has 2 O at 1.35 Å, while one other O atom moves 1.2 Å towards the site, and 5 atoms have between them formed 3 O–O bonds of 1.31 to 1.35 Å.", "The defect's own relaxation in HSE06 gained 1.00 eV at +4, 0.13 eV at +3, 0.12 eV at +2, 0.12 eV at +1, 0.08 eV at 0, 0.07 eV at −1, 0.05 eV at −2, 0.05 eV at −3 and 0.02 eV at −4.", "The following capture's numbers are only for information, and aren't settled, since one of its two states isn't counted as stable. At a charge of 0 the defect can capture an electron from the conduction-band bottom, which frees 2.98 eV. The atoms then move, by 6.2 amu^½ Å in mass-weighted distance, and give 2.24 eV to phonons, so the emission peaks at 0.74 eV. Of that relaxation, 0.32 eV is the correction for the cell's size, mostly for the ions' polarisation beyond it. The motion and its forces are only those within the cell. By the forces that set off that motion, the phonons' mean energy is 88 meV, and so the Huang–Rhys factor is 25. That makes the band 1.04 eV wide at half its height in the cold, and 1.08 eV at 300 K. The two states' parabolas cross 0.06 eV up, which is the classical barrier to capture without light. Any error in HSE06's gap passes into these energies. This capture is at the level (0/−1), 1.97 eV above the valence-band top and 2.98 eV below the conduction-band bottom. That isn't among the levels above, since the state at a charge of −1 misses being stable by 0.07 eV where it comes nearest. In that state, with one unpaired electron and 93% of the atoms' spin on two O, one O atom nearby moves 1.2 Å, and then has 1 O at 1.31 Å."]}, "run_times": {"this_property": ["Our DFT code, r²SCAN single point (12 atoms, 80 k-points): 9 s on 4 vCPUs (Intel Xeon 6975P-C).", "Our DFT code, HSE06 single point with band energies (12 atoms, 48 k-points, bands at 8 k-points): 93 s on 16 vCPUs (AMD EPYC).", "Our DFT code, r²SCAN single point with band energies (12 atoms, 160 k-points, bands at 4 k-points): 17 s on 4 vCPUs (Intel Xeon 6975P-C).", "Our DFT code, r²SCAN DFPT Γ-point phonons, permittivity and Born charges with their ground state (12 atoms, 80 k-points, further k-points of its own for the field's response): 1.7 min on 4 vCPUs (Intel Xeon Platinum 8488C).", "pydefect, finite-size charge corrections, 117 runs: 2 to 7 s each on 4 vCPUs, summing to 4.6 min.", "Its runs, timed or not, include those on the perfect crystal, and the semilocal search for the defect's structures."]}}